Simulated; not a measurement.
{"formula": "CuMg2O3", "space_group": "C2/m", "property": "lattice thermal conductivity", "of": {"temperature_K": 300}, "method": {"name": "the phonons' Boltzmann equation with three-phonon, four-phonon and isotope scattering but none by spins, and wave-like tunnelling between branches, on forces from r²SCAN", "program": "The DFT code, phono3py 4.13 and FourPhonon 1.3, with our own scripts for the force constants", "known_error": "In our test of r²SCAN near 300 K on 44 crystals that are bonded in three dimensions, it lay typically 13% above single crystals' measured values and 50% above polycrystals', and one in ten was off by a factor of 2. None of those was a metal or a magnet, or held hydrogen."}, "notes": ["The crystal is taken as perfectly ordered, and any mixing of its elements on one kind of site, as in a solid solution, would usually lower the conductivity, and greatly if their masses differ widely.", "The conductivity is a mean over directions, for the perfect lattice as it is at 0 K, whether or not that survives to this temperature.", "The force constants were fitted to the forces in 58 randomly displaced supercells, with Born charges found by perturbation theory with PBEsol+U, on the crystal as relaxed in that, with a U of 7 eV on Cu.", "The strongest bonds set the cubic forces' share, which says little of a loosely held atom.", "The carriers' medians are weighted by the heat that each mode carries, and that of the free path needn't be the product of the other two. These medians follow whichever modes still carry the heat, so more scattering can raise them.", "The carriers' speed along a direction is only its part that way, and the figures that name no direction are of the mean.", "Branches are counted from the lowest at each wavevector.", "The phonons' mesh has 2,210 wavevectors, and a listed mode's share of the heat is that of all its equivalent wavevectors together. The modes nearest Γ also stand for the longer waves that the mesh misses, so their shares, and those of the lowest frequencies, depend on the mesh.", "Tunnelling between branches is in the conductivity, and is left out of the shares of the heat and of the medians.", "The grains' walls are taken to scatter every phonon. The values by axis within one grain have the bulk crystal's tunnelling.", "An element's sites are numbered in the order in which the structure lists them.", "The heat capacity and the diffusivity too are the vibrations' alone.", "Wavevectors q are in the reciprocal axes of the conventional cell.", "The remaining notes are on the crystal's structure and ground state.", "r²SCAN can choose the wrong magnetic order, or give one to a crystal that really has none."], "caution": "The crystal's structure or ground state is in some doubt; see the notes after the results.", "structure": {"cell": {"a": 9.27, "b": 4.115, "c": 3.043, "beta": 102.52}, "sites": [["Cu", "2a", 0, 0, 0], ["Mg", "4i", 0.3323, 0, 0.3323], ["O", "2b", 0, 0.5, 0], ["O", "4i", 0.1732, 0, 0.7184]], "relaxed_in": "r²SCAN", "starting_structure": "a calculated one from the Open Quantum Materials Database"}, "values": {"conductivity_W_per_m_K": 17, "conductivity_by_axis_W_per_m_K": {"a": 18, "b": 19, "c": 16}, "principal_conductivities_W_per_m_K": [9.8, 19, 22], "isotopically_pure_conductivity_W_per_m_K": 17, "conductivity_in_100_nm_grains_W_per_m_K": 9.3, "conductivity_by_axis_within_one_100_nm_grain_W_per_m_K": {"a": 9.3, "b": 10, "c": 9.8}, "frequency_below_which_heat_is_carried_in_100_nm_grains_cm-1": {"50%": 150, "90%": 398}, "percent_of_heat_by_the_lowest_three_branches_in_100_nm_grains": 63, "lattice_thermal_diffusivity_mm2_per_s": 5.0, "isochoric_heat_capacity_MJ_per_m3_K": 3.4, "heat_carriers": {"median_free_path_nm": 69, "median_speed_km_per_s": 4.5, "median_lifetime_ps": 13, "percent_of_heat_capacity_that_carries_half_the_heat": 0.44}, "heat_carriers_along_the_best_direction": {"median_speed_km_per_s": 3.9, "median_lifetime_ps": 14, "percent_of_heat_capacity_that_carries_half_the_heat": 0.22}, "heat_carriers_along_the_worst_direction": {"median_speed_km_per_s": 2.9, "median_lifetime_ps": 11, "percent_of_heat_capacity_that_carries_half_the_heat": 0.31}, "frequency_below_which_heat_is_carried_cm-1": {"50%": 89, "90%": 328}, "percent_of_heat_by_frequency_cm-1": {"0 to 50": 30, "50 to 100": 24, "100 to 150": 18, "150 to 200": 9, "200 to 250": 3, "250 to 300": 4, "300 to 350": 4, "350 to 400": 3, "400 to 450": 3, "over 450": 3}, "percent_of_heat_by_branch": {"1": 17, "2": 47, "3": 16, "4": 2, "5": 2, "6": 2, "7 to 18": 14}, "modes_that_carry_the_most_heat": [{"branch": 2, "at": "q = (0, 1/13, 0)", "equivalent_wavevectors": 2, "frequency_cm-1": 35, "speed_km_per_s": 5.6, "lifetime_ps": 320, "percent_of_heat": 6.6}, {"branch": 2, "at": "q = (1/5, 0, 0)", "equivalent_wavevectors": 2, "frequency_cm-1": 38, "speed_km_per_s": 5.2, "lifetime_ps": 260, "percent_of_heat": 5.7}, {"branch": 2, "at": "q = (1/5, 0, −1/17)", "equivalent_wavevectors": 2, "frequency_cm-1": 49, "speed_km_per_s": 5.5, "lifetime_ps": 190, "percent_of_heat": 4.3}, {"branch": 2, "at": "q = (0, 0, 1/17)", "equivalent_wavevectors": 2, "frequency_cm-1": 31, "speed_km_per_s": 4.8, "lifetime_ps": 260, "percent_of_heat": 4.3}, {"branch": 1, "at": "q = (0, 1/13, 0)", "equivalent_wavevectors": 2, "frequency_cm-1": 28, "speed_km_per_s": 4.4, "lifetime_ps": 250, "percent_of_heat": 3.2}, {"branch": 3, "at": "q = (1/5, 1/13, 0)", "equivalent_wavevectors": 4, "frequency_cm-1": 82, "speed_km_per_s": 8.5, "lifetime_ps": 22, "percent_of_heat": 2.0}, {"branch": 1, "at": "q = (1/5, 1/13, −1/17)", "equivalent_wavevectors": 4, "frequency_cm-1": 50, "speed_km_per_s": 4.5, "lifetime_ps": 56, "percent_of_heat": 1.4}, {"branch": 3, "at": "q = (0, 1/13, 1/17)", "equivalent_wavevectors": 4, "frequency_cm-1": 72, "speed_km_per_s": 8.0, "lifetime_ps": 17, "percent_of_heat": 1.3}], "heat_capacity_weighted_anharmonic_linewidth_percent_of_frequency": 1.6, "cubic_forces_at_classical_thermal_displacements_percent_of_harmonic": 15, "four_phonon_percent_of_heat_carrying_phonons_scattering": 10, "tunnelling_percent_of_conductivity": 2}, "ground_state": {"method": "r²SCAN", "program": "dft", "energy_above_hull_meV_per_atom": 60, "magnetic_order": "antiferromagnetic"}, "notes_on_the_results": {"notes": ["The direction of the lowest principal value lies 34° from the normal to a and b.", "The forces are those of the antiferromagnetic state that was calculated, at 0 K. Its spins then have less symmetry than the crystal, so the fit averages the force constants over their domains, and misses the harmonic forces by 0.9%. Heat that the spins carry is left out, and so is their scattering of phonons. That scattering would lower the lattice's part, above all where the spins are disordered. In our test at 300 K, MnF₂, MnO and MnTe, and NiO and Fe₂O₃ with a U, came out at 0.7 to 1.4 times their measured conductivities, but Cr₂O₃ at 3.4 times.", "The conductivity would be 13% higher without four-phonon scattering, and 2% lower in the relaxation-time approximation.", "Our own correction for the longest sound waves, which phono3py's mesh samples poorly, gives 15% of the conductivity.", "Tunnelling isn't calculated again for the mean values without four-phonon scattering, with one isotope of each element and in grains, but is held at 0.39 W/(m K).", "By the fitted force constants, the lowest optical mode at Γ is 168 cm⁻¹, with 57% of its kinetic energy on Cu, 27% on Mg and 16% on O (16% on O2); and the lowest mode of the waves that double the cell, at the zone-boundary point q = (1, 0, 0), is 112 cm⁻¹, moving the atoms mostly along c, with 87% of its kinetic energy on Cu and 11% on O.", "A separate calculation of its harmonic spectrum, by frozen waves, found no imaginary mode at its own wavevectors.", "The remaining notes are on the crystal's structure and ground state.", "The crystal's relaxation began in space group Immm with 6 atoms in the primitive cell, and didn't keep that symmetry.", "Against the structure on which the magnetic orders were first compared, the lowest one's relaxation strains the crystal by up to 7.3% and shifts atoms by up to 0.14 Å.", "Without a U, the gap in r²SCAN of a compound with moments on an open d shell can be several times too narrow."]}, "run_times": {"this_property": ["Drawing of randomly displaced supercells: 3 s on 4 vCPUs (Intel Xeon).", "r²SCAN single point, 62 runs (spin-polarised): from 20 s (72 atoms, 6 k-points) to 2.9 min (120 atoms, 16 k-points) on 16 vCPUs (AMD EPYC), summing to 66 min.", "PBEsol+U single point, 4 runs (24 atoms, spin-polarised): from 13 s (36 k-points, light settings) to 19 s (45 k-points) on 4 vCPUs (AMD EPYC), summing to 62 s.", "PBEsol+U single point (24 atoms, 175 k-points, spin-polarised): 26 s on 16 vCPUs (AMD EPYC).", "PBEsol+U search for the lowest filling of the orbitals, 2 runs (24 atoms, 12 k-points, spin-polarised, light settings): 12 to 16 s each on 4 vCPUs (AMD EPYC).", "PBEsol+U relaxation (24 atoms, 45 k-points, spin-polarised, 6 steps): 14 s on 16 vCPUs (AMD EPYC).", "PBEsol+U single point with band energies, 3 runs (24 atoms, 175 k-points, spin-polarised): from 23 s (bands at 15 k-points) to 38 s (bands at 156 k-points) on 16 vCPUs (AMD EPYC), summing to 95 s.", "PBEsol+U DFPT permittivity and Born charges with their ground state (24 atoms, 72 k-points, 288-point k-mesh for the field's response in a reduced basis, spin-polarised): 7.3 min on 32 vCPUs (AMD EPYC).", "phono3py and FourPhonon, phonon Boltzmann transport with three-phonon scattering and randomly sampled four-phonon processes, after a fit of force constants to given forces (6 atoms, 2,210 three-phonon q-points): 6.1 min on 16 vCPUs (AMD EPYC).", "Together these used 24 vCPU-hours."]}}